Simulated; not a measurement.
{"formula": "BiTeI", "space_group": "P2_1/m", "property": "point defect", "of": {"defect": "I vacancy"}, "method": {"name": "r²SCAN+rVV10 supercell at one k-point, searched from several starting structures in PBEsol, corrected for its size, and set against HSE06's band edges", "program": "VASP 6.6.1, with our DFT code for the band edges and the permittivity, and pydefect 0.10.1 for the correction", "known_error": "Seven anion vacancies' levels were 0.6 eV from measured ones on average; formation energies were 0.5 eV off for Schottky and Frenkel pairs, nearly all in halides, and a like calculation of neutral oxygen vacancies was 0.8 eV off."}, "notes": ["Charges from +1 to −1 were calculated, in a supercell of 48 atoms whose images lie 13.5 Å apart. There, at one mean-value k-point, away from Γ, VASP relaxed seven defect structures with PBEsol, and then, with r²SCAN+rVV10, the best at each charge that the defect held. A relaxation stops, often at its first step in the second functional, once it is predicted to gain under 4 meV more in the first or 8 meV in the second, and that gain is counted. One that runs out of steps may have up to 50 meV left. The size correction (after Kumagai and Oba) uses a static permittivity of 8 to 36 by axis.", "The remaining notes are on the crystal's structure and ground state.", "Without spin–orbit coupling, the gap in r²SCAN+rVV10 of a compound of Pb, Bi or Po can be far wider than the real one, as it is in PbTe and Bi₂Te₃.", "With spin–orbit coupling a gap in r²SCAN+rVV10 is usually too narrow, so it needn't be nearer the real one than the gap without."], "caution": "Some of these results are doubtful; see the notes after them.", "values": {"host_band_gap_eV": 1.73, "stable_charges": null, "transition_levels": [{"charges": "+1/0", "above_valence_band_eV": null, "below_conduction_band_eV": null}], "formation_energy_with_fermi_level_at_valence_band_top_eV": {"+1": 0.02, "0": null}, "formation_energy_with_fermi_level_in_mid_gap_eV": 0.88, "growth_for_these_energies": {"chemical_potentials_from_elements_at_0_K_eV": {"I": -0.74}, "in_equilibrium_with": ["solid Bi₂Te₃ from the Materials Project", "solid Bi₄Te₃ from the Materials Project"]}}, "structure": {"cell": {"a": 6.97, "b": 4.36, "c": 7.677, "beta": 90.81}, "sites": [["Bi", "2e", 0.0129, 0.25, 0.2288], ["Te", "2e", 0.7359, 0.25, 0.9208], ["I", "2e", 0.273, 0.25, 0.5887]], "relaxed_in": "r²SCAN+rVV10", "starting_structure": "a calculated one from the Alexandria database"}, "ground_state": {"method": "r²SCAN+rVV10", "program": "our DFT code", "energy_above_hull_meV_per_atom": 10, "magnetic_order": "none"}, "notes_on_the_results": {"notes": ["Aligned by the mean electrostatic potential, HSE06's valence-band top lies 0.19 eV below r²SCAN+rVV10's, and its conduction-band bottom 0.07 eV above r²SCAN+rVV10's, whose gap is 1.46 eV with the supercell's settings. These values leave out spin–orbit coupling, which narrows the ground state's gap by 1.02 eV. Unless it is said below, a deep level stays put while those edges move, so its depth changes by that edge's shift.", "The level (+1/0) isn't settled: at a charge of 0, the search for a trapped electron found only one that has at most a quarter of its orbital on any one atom, and whose depth this method can't give. Such a carrier can still be a small polaron that one atom shares with its neighbours. By r²SCAN or r²SCAN+rVV10, with the self-interaction taken out, most that we examined had over two thirds of their orbital on seven atoms. Whatever that state's energy, the charges +1 and −1 cross 1.14 eV above the valence-band top and 0.59 eV below the conduction-band bottom, so the donor level is at least that deep.", "At a charge of +1, its 3 nearest Bi (at first 3.28 Å away) move about 0.1 Å outwards. At a charge of −1, its 3 nearest Bi (at first 3.28 Å away) move by up to 0.4 Å inwards.", "By these energies the crystal can't form from I₂ at 1000 K and 1 bar (−1.06 eV for I), so the growth that needs the least of that gas is taken, whether or not it is the best.", "These further numbers aren't settled. A state at a charge of 0 isn't counted, since a carrier might trap itself more deeply. If it is counted, then by r²SCAN+rVV10's own states, at +1, 0 and −1, the metastable (+1/0) lies 0.51 eV below the conduction-band bottom. At a charge of 0 the search for a trapped electron found one that is bound by 0.34 eV, but only 22% of it lies on its leading atom. The distortion that traps the electron costs 0.87 eV, so that its light would peak at 0.51 eV.", "With the Fermi level at the conduction-band bottom, Te on I's site and a distant vacancy of Te together cost 0.9 eV less, so there this vacancy may turn into such a pair. Whether a charge more negative than 0 is stable isn't known, since that turns on an energy that this method can't give.", "These numbers aren't settled, and are only for information. The charges that came out stable are +1 and −1. With the Fermi level at the valence-band top, the formation energy came out at 1.74 eV or less at a charge of 0 and 2.30 eV at −1. A bound isn't a run's energy, but that of the next charge with a weakly bound carrier added. Counted from the valence-band top, the runs put the level (+1/−1) at 1.14 eV.", "The remaining notes are on the crystal's structure and ground state.", "The crystal lies 10 meV per atom above another structure of this formula, one from the Materials Project in space group P3m1."]}, "run_times": {"this_property": ["Our DFT code, r²SCAN single point, 2 runs (6 atoms): 10 s (48 k-points) and 14 s (168 k-points) on 4 vCPUs (Intel Xeon).", "Our DFT code, r²SCAN single point with band energies, 4 runs (6 atoms): from 11 s (105 k-points, bands at 4 k-points) to 26 s (48 k-points, bands at 95 k-points) on 4 vCPUs (Intel Xeon), summing to 65 s.", "Our DFT code, HSE06 single point with band energies (6 atoms, 48 k-points, bands at 5 k-points): 60 s on 16 vCPUs (AMD EPYC).", "Our DFT code, r²SCAN DFPT Γ-point phonons, permittivity and Born charges with their ground state (6 atoms, 72 k-points, 270-point k-mesh for the density and further k-points of its own for the field's response): 55 s on 16 vCPUs (AMD EPYC).", "pydefect, finite-size charge corrections, 9 runs: 2 s each on 4 vCPUs (Intel Xeon), summing to 18 s.", "Its runs, timed or not, include those on the perfect crystal, and any on an element, but not those behind its hull of competing phases."]}}